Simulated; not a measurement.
{"material": "LaScO₃/La₀.₅Bi₀.₅Al₀.₂₅Sc₀.₇₅O₃ on La₀.₅Bi₀.₅Al₀.₂₅Sc₀.₇₅O₃(001)", "family": "junctions of perovskite oxides", "design": {"substrate": "La0.5Bi0.5Al0.25Sc0.75O3", "face": "001", "first": "LaScO3", "second": "La0.5Bi0.5Al0.25Sc0.75O3"}, "junction": "LaScO₃/La₀.₅Bi₀.₅Al₀.₂₅Sc₀.₇₅O₃ on La₀.₅Bi₀.₅Al₀.₂₅Sc₀.₇₅O₃(001)", "structure": "perovskite", "substrate": "La₀.₅Bi₀.₅Al₀.₂₅Sc₀.₇₅O₃", "face": "(001)", "method": {"program": "dft", "version": "0.2.0 for most permittivities and relaxations of superlattices", "settings": "PAW at 520 eV. Each layer is relaxed in r²SCAN as a strained bulk crystal. Its band edges are those of a dielectric-dependent hybrid, which is PBE0 with its share of exact exchange set once to the inverse of the layer's electronic permittivity in r²SCAN. r²SCAN adds the shifts from a finer k-mesh and from spin–orbit coupling. The potentials at the atoms of an r²SCAN superlattice line up the two layers, whose middles are held while the interfaces relax, and the barriers are the mean of its two interfaces'."}, "check_against_measurements": {"summary": "The barrier for holes was compared with five measured junctions (Schafranek et al., 2011; Treske et al., 2015; Baniecki et al., 2017; Kim et al., 2019; Hoffmann et al., 2026), which are too few for a verdict. Two of the five are photoemission values that their authors think 0.3 and 0.4 eV too small, and two more junctions were left out since laboratories disagree. Its mean error was 0.58 eV in a value, more than the measured values' mean size of 0.34 eV, and 0.43 eV in a change between two junctions, which beats predicting no change (0.73 eV) only through one of the five. Two barriers calculated as 1.1 eV were measured as 0.16 and 0.30 eV, and one calculated as −0.54 eV as 0.15 eV. HSE06, which hadn't been chosen beforehand, did better on the same five, with 0.37 eV in a value and 0.16 eV in a change. The barrier for electrons did worse than predicting no change, with a mean error of 1.2 eV on six junctions, whose values were derived from valence offsets and gaps, or from tunnelling fits that their authors call underestimates (Kim et al., 2017 and 2019; Cho et al., 2021). Alloys and the gaps are unchecked.", "properties": {"barrier for holes": {"bar": "missed, with too few cases, an error in a change of 0.43 eV, against a bar of 0.35 and 0.73 for predicting no change, and an error in a value of 0.58 eV, against a bar of 0.17", "least_change_taken_as_resolved": "0.75 eV"}}, "failed": {"barrier for electrons": "an error in a change of 0.83 eV, against a bar of 0.13 and 0.27 for predicting no change"}}, "warnings": "An alloy is one small ordered cell, the interfaces are undoped, and the atoms don't vibrate. Whether a layer could be grown, or would relax its strain, separate or take another structure, is untested. Each bulk layer keeps a centre of inversion, so a ferroelectric is calculated unpolarised. The superlattice's free planes can polarise. In five junctions with a titanate, barring their moves in the plane changed the r²SCAN line-up by up to 0.05 eV. Relaxed in the DFT code's r²SCAN, eleven alloys' lattice constants lay from 0.1% below to 0.8% above the interpolated ones, so an alloy's strains can be out by that much. Two B cations in equal amounts are in rock-salt order, whose gap may be far from a random alloy's. The layers share an AO plane at one interface and a BO₂ plane at the other, and the barriers are the mean of the two. Those planes leave no charge even where the cations' valences differ, so any electron gas is left out.", "definitions": "The barrier for electrons is the second layer's conduction edge less the first's, and that for holes is the first's valence edge less the second's. Of the four methods, the last is the result, and the only one that the check against measurements speaks of. The substrate only sets the lattice in the plane. Strain is positive under tension, against a lattice that in an alloy is interpolated linearly between calculated ones.", "barriers_from_the_first_layer_into_the_second_eV": {"r²SCAN": {"electrons": -0.465, "holes": -0.44}, "HSE06": {"electrons": -0.873, "holes": -0.663}, "dielectric-dependent hybrid": {"electrons": -0.901, "holes": -0.733}, "that hybrid with spin–orbit coupling": {"electrons": -1.409, "holes": -0.722}}, "calculated_alignment": "straddling (type I)", "layers": [{"material": "LaScO₃", "is_an_ordered_model_of_an_alloy": false, "strains_along_the_cell_vectors_in_the_plane_percent": [-1.88, -1.88], "principal_strains_in_the_plane_percent": [-1.88, -1.88], "strain_along_the_growth_percent": 1.52, "mean_bonds_A": {"Sc–O": 2.088}, "mean_B_O_B_angles_degrees": {"in the plane": 148.4, "across the plane": 150.1}, "electronic_permittivity_r2scan": 4.65, "share_of_exact_exchange": 0.215, "orbitals_of_the_edges_r2scan": {"valence": {"O 2p": 0.959, "La 5p": 0.011, "La 5d": 0.019, "La 4f": 0.006}, "conduction": {"O 2p": 0.026, "Sc 3d": 0.632, "La 5d": 0.11, "La 4f": 0.232}}, "gap_eV": {"r²SCAN": 4.485, "HSE06": 5.819, "dielectric-dependent hybrid": 6.206, "that hybrid with spin–orbit coupling": 6.206}, "structure_before_relaxing_A": {"symbols": ["O", "O", "O", "O", "O", "O", "O", "O", "O", "O", "O", "O", "Sc", "Sc", "Sc", "Sc", "La", "La", "La", "La"], "cell": [[5.625, 0.0, 0.0], [0.0, 5.625, 0.0], [0.0, 0.0, 8.200037]], "positions": [[1.265625, 1.546875, -0.205018], [4.078125, 1.265625, 0.205018], [1.546875, 4.359375, -0.205018], [4.359375, 4.078125, 0.205018], [0.281226, 0.0, 2.050009], [2.531274, 2.8125, 2.050009], [1.265625, 1.546875, 4.305037], [4.078125, 1.265625, 3.895], [1.546875, 4.359375, 4.305037], [4.359375, 4.078125, 3.895], [-0.281226, 0.0, 6.150028], [3.093726, 2.8125, 6.150028], [0.0, 0.0, 0.0], [2.8125, 2.8125, 0.0], [0.0, 0.0, 4.100019], [2.8125, 2.8125, 4.100019], [2.8125, 0.0, 2.050009], [0.0, 2.8125, 2.050009], [2.8125, 0.0, 6.150028], [0.0, 2.8125, 6.150028]]}, "structure_after_relaxing_A": {"symbols": ["O", "O", "O", "O", "O", "O", "O", "O", "O", "O", "O", "O", "Sc", "Sc", "Sc", "Sc", "La", "La", "La", "La"], "cell": [[5.625, 0.0, 0.0], [0.0, 5.625, 0.0], [0.0, 0.0, 8.230015]], "positions": [[1.148799, 1.667243, 7.80376], [3.961299, 1.145257, 0.426255], [1.663701, 4.479743, 7.80376], [4.476201, 3.957757, 0.426255], [0.528463, 0.146742, 2.057504], [2.284037, 2.959242, 2.057504], [1.148799, 1.667243, 4.541263], [3.961299, 1.145257, 3.688753], [1.663701, 4.479743, 4.541263], [4.476201, 3.957757, 3.688753], [5.096537, -0.146742, 6.172511], [3.340963, 2.665758, 6.172511], [0.0, -0.0, -0.0], [2.8125, 2.8125, -0.0], [-0.0, 0.0, 4.115008], [2.8125, 2.8125, 4.115008], [2.87325, -0.214845, 2.057504], [-0.06075, 2.597655, 2.057504], [2.75175, 0.214845, 6.172511], [0.06075, 3.027345, 6.172511]]}}, {"material": "La₀.₅Bi₀.₅Al₀.₂₅Sc₀.₇₅O₃", "is_an_ordered_model_of_an_alloy": true, "strains_along_the_cell_vectors_in_the_plane_percent": [0.0, 0.0], "principal_strains_in_the_plane_percent": [0.0, 0.0], "strain_along_the_growth_percent": 1.4, "mean_bonds_A": {"Al–O": 1.938, "Sc–O": 2.094}, "mean_B_O_B_angles_degrees": {"in the plane": 153.9, "across the plane": 152.9}, "electronic_permittivity_r2scan": 5.12, "share_of_exact_exchange": 0.195, "orbitals_of_the_edges_r2scan": {"valence": {"O 2p": 0.801, "Bi 6s": 0.154, "Bi 6p": 0.033}, "conduction": {"O 2s": 0.085, "O 2p": 0.083, "Sc 4s": 0.016, "Sc 3d": 0.197, "La 6s": 0.04, "La 5d": 0.048, "La 4f": 0.014, "Bi 6s": 0.016, "Bi 6p": 0.494}}, "gap_eV": {"r²SCAN": 3.58, "HSE06": 4.283, "dielectric-dependent hybrid": 4.572, "that hybrid with spin–orbit coupling": 4.074}, "structure_before_relaxing_A": {"symbols": ["O", "O", "O", "O", "O", "O", "O", "O", "O", "O", "O", "O", "Al", "Sc", "Sc", "Sc", "La", "Bi", "La", "Bi"], "cell": [[5.625, 0.0, 0.0], [0.0, 5.625, 0.0], [0.0, 0.0, 7.955]], "positions": [[1.265625, 1.546875, -0.198874], [4.078125, 1.265625, 0.198874], [1.546875, 4.359375, -0.198874], [4.359375, 4.078125, 0.198874], [0.281252, 0.0, 1.98875], [2.531248, 2.8125, 1.98875], [1.546875, 1.265625, 4.176374], [4.359375, 1.546875, 3.778626], [1.265625, 4.078125, 4.176374], [4.078125, 4.359375, 3.778626], [-0.281252, 0.0, 5.96625], [3.093752, 2.8125, 5.96625], [0.0, 0.0, 0.0], [2.8125, 2.8125, 0.0], [0.0, 0.0, 3.9775], [2.8125, 2.8125, 3.9775], [2.8125, 0.0, 1.98875], [0.0, 2.8125, 1.98875], [2.8125, 0.0, 5.96625], [0.0, 2.8125, 5.96625]]}, "structure_after_relaxing_A": {"symbols": ["O", "O", "O", "O", "O", "O", "O", "O", "O", "O", "O", "O", "Al", "Sc", "Sc", "Sc", "La", "Bi", "La", "Bi"], "cell": [[5.625, 0.0, 0.0], [0.0, 5.625, 0.0], [0.044643, -0.153092, 8.066525]], "positions": [[1.478271, 1.107872, 7.733268], [4.350627, 1.3932, 0.317689], [1.319015, 4.078708, 7.748837], [4.191372, 4.364036, 0.333258], [0.440327, 0.177139, 1.90356], [2.349936, 2.649412, 2.011309], [1.783992, 0.963219, 4.310548], [4.52316, 1.608774, 3.60018], [1.146483, 3.863134, 4.466345], [3.885651, 4.508689, 3.755978], [5.229316, -0.330232, 6.162966], [3.319707, 2.822496, 6.055216], [-0.0, -0.0, -0.0], [2.8125, 2.8125, -0.0], [0.022321, -0.076546, 4.033263], [2.834821, 2.735954, 4.033263], [2.888468, 0.040516, 1.985637], [0.023355, 2.456349, 1.890944], [2.781175, -0.193608, 6.080888], [0.021288, 3.015559, 6.175582]]}}], "superlattice": {"thicknesses_A": {"La₀.₅Bi₀.₅Al₀.₂₅Sc₀.₇₅O₃": 22.2, "LaScO₃": 26.7}, "atoms_held": [1, 3, 6, 8, 11, 14, 17, 20, 23, 26, 29, 31, 34, 36, 39, 42, 45, 48, 51, 53, 56, 59, 63, 66, 70, 73, 76, 79, 82, 85, 89, 92, 95, 98, 102, 105, 108, 111, 115, 118], "structure_before_relaxing_A": {"symbols": ["O", "O", "O", "O", "O", "O", "O", "O", "O", "O", "O", "O", "O", "O", "O", "O", "O", "O", "O", "O", "O", "O", "O", "O", "O", "O", "O", "O", "O", "O", "O", "O", "O", "Al", "Al", "Al", "Sc", "Sc", "Sc", "Sc", "Sc", "Sc", "Sc", "Sc", "La", "La", "La", "Bi", "Bi", "Bi", "La", "La", "Bi", "Bi", "Bi", "O", "O", "O", "O", "O", "O", "O", "O", "O", "O", "O", "O", "O", "O", "O", "O", "O", "O", "O", "O", "O", "O", "O", "O", "O", "O", "O", "O", "O", "O", "O", "O", "O", "O", "O", "O", "O", "O", "O", "Sc", "Sc", "Sc", "Sc", "Sc", "Sc", "Sc", "Sc", "Sc", "Sc", "Sc", "Sc", "Sc", "La", "La", "La", "La", "La", "La", "La", "La", "La", "La", "La", "La", "La"], "cell": [[5.625, 0.0, 0.0], [0.0, 5.625, 0.0], [0.122768, -0.421003, 48.930492]], "positions": [[1.556396, 0.839961, 48.597235], [1.478271, 1.107872, 7.733268], [1.522914, 0.95478, 15.799793], [4.39527, 1.240108, 8.384214], [4.439913, 1.087016, 16.450739], [1.39714, 3.810797, 48.612804], [1.319015, 4.078708, 7.748837], [1.363658, 3.925616, 15.815362], [4.236015, 4.210944, 8.399783], [4.280658, 4.057852, 16.466308], [0.440327, 0.177139, 1.90356], [0.48497, 0.024047, 9.970085], [0.529613, -0.129045, 18.03661], [2.349936, 2.649412, 2.011309], [2.394579, 2.49632, 10.077834], [2.439222, 2.343228, 18.144359], [1.783992, 0.963219, 4.310548], [1.828635, 0.810127, 12.377073], [1.873278, 0.657035, 20.443598], [4.52316, 1.608774, 3.60018], [4.567803, 1.455682, 11.666705], [4.612446, 1.30259, 19.73323], [1.146483, 3.863134, 4.466345], [1.191126, 3.710042, 12.53287], [1.235769, 3.55695, 20.599395], [3.885651, 4.508689, 3.755978], [3.930294, 4.355597, 11.822503], [3.974937, 4.202505, 19.889028], [5.229316, 5.294768, 6.162966], [5.273959, 5.141676, 14.229491], [3.319707, 2.822496, 6.055216], [3.36435, 2.669404, 14.121741], [3.408993, 2.516312, 22.188266], [0.0, 0.0, -0.0], [0.044643, 5.471908, 8.066525], [0.089286, 5.318816, 16.13305], [2.857143, 2.659408, 8.066525], [2.901786, 2.506316, 16.13305], [0.022321, 5.548454, 4.033263], [0.066964, 5.395362, 12.099788], [0.111607, 5.24227, 20.166313], [2.834821, 2.735954, 4.033263], [2.879464, 2.582862, 12.099788], [2.924107, 2.42977, 20.166313], [2.888468, 0.040516, 1.985637], [2.933111, 5.512424, 10.052162], [2.977754, 5.359332, 18.118687], [0.023355, 2.456349, 1.890944], [0.067998, 2.303257, 9.957469], [0.112641, 2.150165, 18.023994], [2.781175, 5.431392, 6.080888], [2.825818, 5.2783, 14.147413], [0.021288, 3.015559, 6.175582], [0.065931, 2.862467, 14.242107], [0.110574, 2.709375, 22.308632], [1.271567, 1.24624, 23.814192], [1.271567, 1.24624, 32.044207], [1.271567, 1.24624, 40.274222], [4.084067, 0.724254, 24.666702], [4.084067, 0.724254, 32.896717], [4.084067, 0.724254, 41.126732], [3.961299, 1.145257, 0.426255], [1.786469, 4.05874, 23.814192], [1.786469, 4.05874, 32.044207], [1.786469, 4.05874, 40.274222], [4.598969, 3.536754, 24.666702], [4.598969, 3.536754, 32.896717], [4.598969, 3.536754, 41.126732], [4.476201, 3.957757, 0.426255], [0.651231, 5.350739, 26.297951], [0.651231, -0.274261, 34.527966], [0.651231, -0.274261, 42.757981], [2.406805, 2.538239, 26.297951], [2.406805, 2.538239, 34.527966], [2.406805, 2.538239, 42.757981], [1.271567, 1.24624, 28.78171], [1.271567, 1.24624, 37.011725], [1.271567, 1.24624, 45.24174], [4.084067, 0.724254, 27.9292], [4.084067, 0.724254, 36.159215], [4.084067, 0.724254, 44.38923], [1.786469, 4.05874, 28.78171], [1.786469, 4.05874, 37.011725], [1.786469, 4.05874, 45.24174], [4.598969, 3.536754, 27.9292], [4.598969, 3.536754, 36.159215], [4.598969, 3.536754, 44.38923], [5.219305, 5.057255, 22.182943], [5.219305, 5.057255, 30.412958], [5.219305, 5.057255, 38.642973], [5.219305, 5.057255, 46.872988], [3.463731, 2.244755, 30.412958], [3.463731, 2.244755, 38.642973], [3.463731, 2.244755, 46.872988], [0.122768, 5.203997, 24.240447], [0.122768, 5.203997, 32.470462], [0.122768, 5.203997, 40.700477], [2.935268, 2.391497, 24.240447], [2.935268, 2.391497, 32.470462], [2.935268, 2.391497, 40.700477], [2.8125, 2.8125, -0.0], [0.122768, 5.203997, 28.355455], [0.122768, 5.203997, 36.58547], [0.122768, 5.203997, 44.815485], [2.935268, 2.391497, 28.355455], [2.935268, 2.391497, 36.58547], [2.935268, 2.391497, 44.815485], [2.996018, 4.989152, 26.297951], [2.996018, 4.989152, 34.527966], [2.996018, 4.989152, 42.757981], [5.687018, 2.176652, 26.297951], [5.687018, 2.176652, 34.527966], [5.687018, 2.176652, 42.757981], [2.874518, 5.418842, 22.182943], [2.874518, -0.206158, 30.412958], [2.874518, -0.206158, 38.642973], [2.874518, -0.206158, 46.872988], [0.183518, 2.606342, 30.412958], [0.183518, 2.606342, 38.642973], [0.183518, 2.606342, 46.872988]]}, "structure_after_relaxing_A": {"symbols": ["O", "O", "O", "O", "O", "O", "O", "O", "O", "O", "O", "O", "O", "O", "O", "O", "O", "O", "O", "O", "O", "O", "O", "O", "O", "O", "O", "O", "O", "O", "O", "O", "O", "Al", "Al", "Al", "Sc", "Sc", "Sc", "Sc", "Sc", "Sc", "Sc", "Sc", "La", "La", "La", "Bi", "Bi", "Bi", "La", "La", "Bi", "Bi", "Bi", "O", "O", "O", "O", "O", "O", "O", "O", "O", "O", "O", "O", "O", "O", "O", "O", "O", "O", "O", "O", "O", "O", "O", "O", "O", "O", "O", "O", "O", "O", "O", "O", "O", "O", "O", "O", "O", "O", "O", "Sc", "Sc", "Sc", "Sc", "Sc", "Sc", "Sc", "Sc", "Sc", "Sc", "Sc", "Sc", "Sc", "La", "La", "La", "La", "La", "La", "La", "La", "La", "La", "La", "La", "La"], "cell": [[5.625, 0.0, 0.0], [0.0, 5.625, 0.0], [0.122768, -0.421003, 48.930492]], "positions": [[1.374875, 1.043453, 48.52025], [1.478271, 1.107872, 7.733268], [1.531113, 0.952897, 15.795783], [4.39527, 1.240108, 8.384214], [4.448248, 1.104622, 16.436825], [1.533236, 3.972295, 48.546109], [1.319015, 4.078708, 7.748837], [1.355354, 3.924159, 15.8118], [4.236015, 4.210944, 8.399783], [4.265757, 4.077953, 16.458492], [0.448832, 0.18806, 1.845229], [0.48497, 0.024047, 9.970085], [0.525874, -0.125265, 18.017972], [2.349021, 2.668829, 1.974096], [2.394579, 2.49632, 10.077834], [2.440645, 2.3487, 18.13896], [1.793468, 0.954127, 4.269626], [1.828635, 0.810127, 12.377073], [1.798091, 0.73882, 20.430493], [4.520075, 1.596657, 3.558002], [4.567803, 1.455682, 11.666705], [4.581608, 1.296305, 19.691375], [1.156746, 3.86876, 4.459947], [1.191126, 3.710042, 12.53287], [1.28322, 3.62281, 20.606108], [3.894339, 4.502881, 3.71766], [3.930294, 4.355597, 11.822503], [3.950858, 4.223972, 19.8814], [5.227654, 5.29455, 6.14792], [5.273959, 5.141676, 14.229491], [3.317749, 2.820581, 6.039212], [3.36435, 2.669404, 14.121741], [3.46863, 2.334311, 22.2079], [-0.007524, -0.008906, -0.090247], [0.044643, 5.471908, 8.066525], [0.086521, 5.323639, 16.124927], [2.857143, 2.659408, 8.066525], [2.90114, 2.515743, 16.131657], [0.025397, 5.548, 4.001227], [0.066964, 5.395362, 12.099788], [0.094994, 5.237807, 20.142834], [2.839666, 2.733323, 4.004628], [2.879464, 2.582862, 12.099788], [2.929776, 2.462135, 20.170157], [2.89341, 0.030833, 1.959397], [2.933111, 5.512424, 10.052162], [2.96889, 5.38207, 18.097901], [0.022198, 2.424893, 1.818683], [0.067998, 2.303257, 9.957469], [0.113935, 2.149331, 18.017886], [2.774552, 5.432538, 6.065135], [2.825818, 5.2783, 14.147413], [0.021591, 3.025247, 6.164981], [0.065931, 2.862467, 14.242107], [0.146153, 2.711141, 22.329021], [1.297562, 1.191489, 23.858848], [1.271567, 1.24624, 32.044207], [1.27007, 1.246066, 40.281876], [4.087785, 0.713491, 24.709588], [4.084067, 0.724254, 32.896717], [4.080767, 0.724884, 41.148762], [4.260462, 1.339431, 0.292296], [1.713884, 3.980777, 23.805461], [1.786469, 4.05874, 32.044207], [1.785103, 4.060324, 40.279752], [4.574666, 3.536838, 24.686441], [4.598969, 3.536754, 32.896717], [4.597926, 3.536535, 41.149412], [4.28322, 4.301388, 0.238249], [0.652063, 5.331051, 26.321577], [0.651231, -0.274261, 34.527966], [0.641063, -0.274316, 42.788135], [2.403053, 2.535405, 26.314255], [2.406805, 2.538239, 34.527966], [2.4058, 2.542613, 42.776753], [1.267384, 1.243573, 28.787217], [1.271567, 1.24624, 37.011725], [1.233535, 1.276466, 45.246826], [4.08053, 0.713853, 27.945381], [4.084067, 0.724254, 36.159215], [4.057547, 0.702851, 44.444091], [1.78851, 4.054808, 28.79169], [1.786469, 4.05874, 37.011725], [1.801367, 4.080836, 45.273741], [4.599839, 3.527649, 27.944877], [4.598969, 3.536754, 36.159215], [4.609899, 3.520827, 44.460223], [5.245964, 5.012309, 22.228886], [5.219147, 5.054414, 30.420222], [5.219305, 5.057255, 38.642973], [5.277088, 5.139798, 46.951917], [3.46314, 2.24134, 30.418964], [3.463731, 2.244755, 38.642973], [3.406805, 2.264702, 46.880042], [0.116159, 5.213801, 24.276124], [0.122768, 5.203997, 32.470462], [0.120918, 5.204104, 40.717453], [2.931502, 2.340826, 24.243423], [2.935268, 2.391497, 32.470462], [2.933461, 2.393101, 40.712166], [2.814404, 2.895491, -0.032172], [0.122608, 5.198194, 28.369646], [0.122768, 5.203997, 36.58547], [0.121901, 5.202615, 44.871514], [2.933695, 2.383803, 28.365905], [2.935268, 2.391497, 36.58547], [2.915379, 2.386222, 44.837932], [2.994697, 4.973795, 26.325299], [2.996018, 4.989152, 34.527966], [2.990925, 4.992006, 42.786643], [5.691098, 2.174207, 26.314697], [5.687018, 2.176652, 34.527966], [5.679912, 2.174815, 42.794702], [2.873558, 5.259722, 22.146549], [2.876054, -0.208376, 30.420715], [2.874518, -0.206158, 38.642973], [2.884642, -0.257704, 46.932456], [0.181647, 2.604193, 30.419639], [0.183518, 2.606342, 38.642973], [0.148516, 2.544998, 46.9307]]}}, "run_times": ["r²SCAN relaxation of a strained layer in the DFT code, 4 runs (20 atoms): 27 to 156 s each on 16 vCPUs (AMD EPYC, Intel Xeon).", "r²SCAN bands and permittivity of a strained layer in the DFT code, 2 runs (20 atoms): 121 to 407 s each on 16 vCPUs (Intel Xeon).", "r²SCAN, HSE06, dielectric-dependent hybrid and spin–orbit levels of a strained layer in the DFT code, 2 runs (20 atoms): 243 to 285 s each on 16 vCPUs (Intel Xeon).", "r²SCAN relaxation of the superlattice (120 atoms): 290 s on 16 vCPUs (AMD EPYC)."]}